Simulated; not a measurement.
{"formula": "Sc5Ni4Ag", "space_group": "P4/mmm", "property": "plasma frequency and Fermi velocity", "method": {"name": "r²SCAN", "program": "The DFT code and BoltzTraP2 26.3.1", "known_error": "In our tests on 28 metals, its plasma frequencies missed the measured ones by 13% in the median and were mostly too high, most of all in the magnets Fe and FeSn, at 1.7 and 2.6 times the measured."}, "notes": ["BoltzTraP2 interpolated the bands from 828 irreducible k-points. The sums over the Fermi surface are at 300 K, without spin–orbit coupling. The plasma frequency is Drude's, unscreened. All electrons are taken to have one mean free path λ, which isn't calculated. Correlations that make electrons heavier are left out."], "structure": {"cell": {"a": 3.172, "c": 16.322}, "sites": [["Sc", "1a", 0, 0, 0], ["Sc", "2g", 0, 0, 0.1909], ["Sc", "2g", 0, 0, 0.3809], ["Ni", "2h", 0.5, 0.5, 0.0952], ["Ni", "2h", 0.5, 0.5, 0.2875], ["Ag", "1d", 0.5, 0.5, 0.5]], "relaxed_in": "r²SCAN", "starting_structure": "a calculated one from the Alexandria database"}, "values": {"plasma_frequency_eV": 5.68, "rms_fermi_velocity_1e5_m_per_s": 5.27, "resistivity_times_mean_free_path_1e-16_ohm_m2": 8.32, "lowest_plasma_frequency_eV": 5.5, "highest_plasma_frequency_eV": 5.76, "resistivity_times_mean_free_path_along_best_axis_1e-16_ohm_m2": 8.32, "resistivity_times_mean_free_path_along_worst_axis_1e-16_ohm_m2": 8.32}, "ground_state": {"method": "r²SCAN", "program": "dft", "energy_above_hull_meV_per_atom": 2, "magnetic_order": "none"}, "notes_on_the_results": {"notes": ["The plasma frequency is 5.76 eV in the ab plane and 5.50 along c, with a root mean square of 5.68. On their own k-mesh, these sums have 0.73 states per eV and atom at the Fermi level."]}, "run_times": {"this_property": ["r²SCAN single point with band energies (10 atoms, 288 k-points, bands at 63 k-points): 19 s on 4 vCPUs (AMD EPYC).", "r²SCAN single point with band energies, 6 runs (10 atoms, 288 k-points): from 9 s (bands at 144 k-points) to 20 s (bands at 828 k-points) on 16 vCPUs (AMD EPYC), summing to 97 s.", "BoltzTraP2, band interpolation and Boltzmann transport, 4 runs (10 atoms, 10 bands): from 5 s (144 irreducible k-points) to 8 s (828 irreducible k-points) on 4 vCPUs (AMD EPYC), summing to 25 s.", "Together these used 29 vCPU-minutes."]}}